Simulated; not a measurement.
{"formula": "Sr2In3PaSe6", "space_group": "C2/m", "property": "Bader charges", "method": {"name": "r²SCAN+rVV10, with Bader's analysis of the density", "program": "our DFT code", "known_error": "In our tests on over 100 crystals, our DFT code's and VASP's mean charges of an element differed by 0.01 e in the median, and by about 0.3 e at most, in perchlorates, where our DFT code's match a calculation with all the electrons."}, "notes": ["A Bader charge is not an oxidation state: in a salt it's usually smaller, and in an alloy it also counts how the atoms share the space.", "Our own script averages the atoms' charges, and gives any maximum of the density on a bond between two like atoms of a non-metal or metalloid to those atoms.", "The values leave out spin–orbit coupling.", "The remaining notes are on the crystal's structure and ground state.", "Few compounds of Pa have been made, so a missing competing phase is likelier than usual.", "With spin–orbit coupling a gap in r²SCAN+rVV10 is usually too narrow, so it needn't be nearer the real one than the gap without."], "caution": "The crystal's structure or ground state is in some doubt; see the notes after the results.", "values": {"mean_charges_e": {"Sr": 1.5, "In": 0.63, "Pa": 2.11, "Se": -1.17}, "mean_basin_volumes_Å3": {"Sr": 19.6, "In": 29.9, "Pa": 20.3, "Se": 35.9}}, "structure": {"cell": {"a": 7.516, "b": 12.934, "c": 7.889, "beta": 107.93}, "sites": [["Sr", "4g", 0, 0.166, 0], ["In", "2c", 0, 0, 0.5], ["In", "4h", 0, 0.3332, 0.5], ["Pa", "2b", 0, 0.5, 0], ["Se", "4i", 0.2748, 0, 0.2286], ["Se", "8j", 0.2222, 0.3501, 0.2158]], "relaxed_in": "r²SCAN+rVV10", "starting_structure": "a calculated one from the Alexandria database"}, "ground_state": {"method": "r²SCAN+rVV10", "program": "our DFT code", "energy_above_hull_meV_per_atom": 72, "magnetic_order": "none"}, "notes_on_the_results": {"notes": ["The remaining notes are on the crystal's structure and ground state.", "At its size, the gap in r²SCAN+rVV10 is typically 20 to 40% too narrow, by our tests, and can be under half the real one."]}, "run_times": {"this_property": ["Our DFT code, r²SCAN+rVV10 single point with Bader charges (12 atoms, 5×5×5 k-mesh): 26 s on 16 vCPUs (Intel Xeon)."]}}